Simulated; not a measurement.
{"formula": "ZnCrSF5", "space_group": "P1", "property": "surface energy and band edges", "of": {"face": "(1 -1 0)", "terminations": ["2 F, with Zn at 1.03 Å beneath it as cut", "F, with F at 0.18 Å and F at 0.45 Å beneath it as cut"]}, "method": {"name": "r²SCAN+U (U = 1 eV on Cr) on a slab", "program": "dft"}, "notes": ["The cut breaks 3.7 Cr–F (1.92 to 1.95 Å) and 3.7 Zn–F (1.95 to 1.99 Å) bonds per nm², for the two new faces together.", "The slab's two sides differ, so its energy and stress are their means, and any pair of numbers is in the order of the terminations.", "With a U, the d or f electrons at a face may have several states, and no other was sought.", "The slab is bare and stoichiometric. A learned potential (PET-OMat) chose its cut.", "The remaining notes are on the crystal's structure and ground state.", "In our tests on five chlorides and bromides, the gap in r²SCAN with a U was up to 1.5 eV too narrow. We have tested no fluoride, whose gap may be several eV too narrow.", "r²SCAN+U can choose the wrong magnetic order, or give one to a crystal that really has none."], "caution": "Some of these results are doubtful; see the notes after them.", "values": {"mean_surface_energy_J_per_m2": null, "ionisation_energy_eV": null, "electron_affinity_eV": null}, "structure": {"cell": {"a": 6.148, "b": 6.894, "c": 7.156, "alpha": 62.41, "beta": 79.26, "gamma": 95.75}, "sites": [["Zn", "1a", 0, 0, 0], ["Zn", "1a", 0.4246, 0.3697, 0.3742], ["Cr", "1a", 0.9195, 0.4895, -0.0137], ["Cr", "1a", 0.9191, 0.4747, 0.4943], ["S", "1a", 0.2342, 0.0715, 0.3584], ["S", "1a", 0.3343, 0.177, 0.0483], ["F", "1a", 0.2426, 0.5816, 0.3863], ["F", "1a", 0.2197, 0.4447, 0.8927], ["F", "1a", 0.6333, 0.5423, 0.0818], ["F", "1a", 0.5989, 0.3447, 0.5787], ["F", "1a", 0.8579, 0.7472, 0.2931], ["F", "1a", 0.8826, 0.5793, 0.7012], ["F", "1a", 0.8085, 0.1845, 0.0739], ["F", "1a", 1.063, 0.7872, -0.1019], ["F", "1a", 0.9484, 0.3821, 0.2781], ["F", "1a", 0.9916, 0.2019, 0.692]], "relaxed_in": "r²SCAN+U (U = 1 eV on Cr)", "starting_structure": "a calculated one from the Alexandria database", "slab": {"atoms": 80, "thickness_A": 23.7, "surface_cell": {"a": 7.16, "b": 8.12, "gamma": 69.7}}}, "ground_state": {"method": "r²SCAN+U", "program": "dft", "energy_above_hull_meV_per_atom": 175, "magnetic_order": "ferrimagnetic"}, "notes_on_the_results": {"notes": ["As cut, the slab has an electric field inside, from a polar cut or from charge that passes between its sides, and it wasn't relaxed. Another termination of this face needn't have one. Such a field tilts a slab's levels, and makes its energy depend on its thickness. So its figures are unreliable, and none is given as a value.", "The remaining notes are on the crystal's structure and ground state.", "The crystal's relaxation moved far from the starting structure.", "Its opposed Cr moments are equal, as in an antiferromagnet, and it counts as ferrimagnetic only because no symmetry relates their sites."], "on_the_method": {"known_error": "None applies, since it gives no value."}}, "run_times": {"this_property": ["The learned potential PET-OMat, first guess at the structure, which DFT may not use (16 atoms): 15 s on 4 vCPUs (AMD EPYC).", "The learned potential PET-OMat, screening and relaxations of candidate slabs, 6 runs (at most 96 atoms): from 1.9 min (1 face) to 8.4 min (13 faces) on 16 vCPUs, summing to 21 min.", "r²SCAN+U single point, 41 runs (spin-polarised): from 13 s (16 atoms, 45 k-points) to 30 min (96 atoms, 36 k-points, cell with vacuum) on 16 vCPUs (AMD EPYC), summing to 3.5 h.", "r²SCAN+U single point (160 atoms, 35 k-points, spin-polarised, cell with vacuum): 27 min on 32 vCPUs (AMD EPYC).", "r²SCAN+U relaxation in a fixed cell, 3 runs (spin-polarised, cell with vacuum): from 1.7 min (48 atoms, 6 k-points, 7 steps) to 10 min (80 atoms, 30 k-points, 6 steps) on 16 vCPUs (AMD EPYC), summing to 15 min.", "r²SCAN+U single point with band energies, 2 runs (spin-polarised): 11 s (16 atoms, 36 k-points, bands at 1 k-point) and 16 min (80 atoms, 56 k-points, bands at 20 k-points, cell with vacuum) on 16 vCPUs (AMD EPYC).", "HSE06 single point with band energies (16 atoms, 36 k-points, bands at 4 k-points, spin-polarised): 56 s on 16 vCPUs (AMD EPYC).", "HSE06 single point (48 atoms, 9 k-points, spin-polarised, cell with vacuum): 7.1 min on 16 vCPUs (AMD EPYC).", "Together these used 86 vCPU-hours.", "These runs were for 12 cuts of its faces together."]}}